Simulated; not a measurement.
{"formula": "ZnSb2H4F16", "space_group": "P-1", "property": "band gap", "method": {"name": "HSE06, without phonons or spin–orbit coupling, but for the values that name the coupling", "program": "dft"}, "notes": ["The change that spin–orbit coupling makes to the gap is from HSE06 made self-consistent with it.", "Coordinates of k are in the reciprocal axes of the conventional cell."], "values": {"band_gap_eV": 7.17, "gap_type": "indirect", "valence_top_at": "zone-boundary point k = (0, 0, 0.5)", "conduction_bottom_at": "Γ", "least_direct_gap_eV": 7.21, "least_direct_gap_at": "Γ", "band_gap_with_spin_orbit_eV": 7.17, "least_direct_gap_with_spin_orbit_eV": 7.21}, "structure": {"cell": {"a": 4.983, "b": 5.897, "c": 8.991, "alpha": 96.24, "beta": 94.58, "gamma": 91.13}, "sites": [["Zn", "1a", 0, 0, 0], ["Sb", "2i", 0.4517, 0.6902, 0.7432], ["H", "2i", 0.028, 0.7643, 0.4632], ["H", "2i", 0.0819, 0.792, 0.2396], ["F", "2i", 0.0591, 0.1832, 0.6249], ["F", "2i", 0.1553, 0.7889, 0.1412], ["F", "2i", 0.1225, 0.6727, 0.6178], ["F", "2i", 0.2253, 0.2611, 0.1204], ["F", "2i", 0.3054, 0.9461, 0.8645], ["F", "2i", 0.3019, 0.5039, 0.8713], ["F", "2i", 0.3976, 0.5592, 0.3628], ["F", "2i", 0.405, 0.1016, 0.3727]], "relaxed_in": "r²SCAN+rVV10", "starting_structure": "a guess, made by putting other elements into another crystal's structure, and relaxing or resizing it with learned potentials"}, "ground_state": {"method": "r²SCAN+rVV10", "program": "dft", "energy_above_hull_meV_per_atom": 0, "band_gap_eV": 5.46, "band_gap_with_spin_orbit_eV": 5.46, "magnetic_order": "none"}, "notes_on_the_results": {"on_the_method": {"known_error": "In our tests on 19 halides to which it gave over 6 eV, HSE06 was 2 eV narrower than the measured gap on average."}}, "run_times": {"this_property": ["HSE06 single point with band energies, 2 runs (23 atoms): 8 s (18 k-points, bands at 2 k-points) and 16 s (24 k-points, bands at 4 k-points) on 16 vCPUs.", "HSE06+SOC single point with band energies (23 atoms, 18 k-points, bands at 2 k-points): 3.4 min on 16 vCPUs (Intel Xeon).", "Together these used 60 vCPU-minutes."]}}